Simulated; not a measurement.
{"formula": "Sr3AlHO4", "space_group": "I4/mcm", "property": "band gap under pressure", "method": {"name": "r²SCAN, from cells of slightly less and more volume with the shape and atoms relaxed, at 0 K", "program": "dft", "known_error": "In our tests of r²SCAN on nine mostly stiff crystals without moments, the gap's dE/d ln V was on average 1.0 eV from the measured one and its dE/dP 7 meV per GPa, though a soft crystal's error per GPa can be many times that."}, "notes": ["The remaining notes are on the crystal's structure and ground state.", "The gap in r²SCAN is typically 20 to 30% too narrow, by our tests."], "structure": {"cell": {"a": 6.735, "c": 11.178}, "sites": [["Sr", "4a", 0, 0, 0.25], ["Sr", "8h", 0.1681, 0.6681, 0], ["Al", "4b", 0, 0.5, 0.25], ["O", "16l", 0.1428, 0.6428, 0.3518], ["H", "4c", 0, 0, 0]], "relaxed_in": "r²SCAN", "starting_structure": "a calculated one from the Open Quantum Materials Database"}, "values": {"gap_slope_with_pressure_meV_per_GPa": 37.1, "gap_slope_with_log_volume_eV": -3.4, "least_direct_gap_slope_with_log_volume_eV": -3.4, "hydrostatic_bulk_modulus_GPa": 91.7}, "ground_state": {"method": "r²SCAN", "program": "dft", "energy_above_hull_meV_per_atom": 0, "band_gap_eV": 5.2, "magnetic_order": "none"}, "notes_on_the_results": {"notes": ["With 2% less and more volume (steps of 0.02 in ln V), and the shape and atoms relaxed, the pressure changes by +1.91 and −1.75 GPa, which is a bulk modulus of 91.7 GPa. Each 1% of volume changes a by 0.40% and c by 0.20%.", "The r²SCAN gap changes by +67 meV when squeezed and by −70 meV when stretched, so dE/d ln V is −3.40 eV and dE/dP is 37.1 meV per GPa.", "The gap stays direct, so the least direct gap has nearly the same slope."]}, "run_times": {"this_property": ["r²SCAN relaxation in a fixed cell, 5 runs (18 atoms, 144 k-points): from 6 s (1 step) to 12 s (4 steps) on 16 vCPUs (AMD EPYC), summing to 43 s.", "r²SCAN single point with band energies, 3 runs (18 atoms): from 13 s (32 k-points, bands at 32 k-points) to 17 s (36 k-points, bands at 36 k-points) on 4 vCPUs (AMD EPYC), summing to 46 s.", "Together these used 15 vCPU-minutes."]}}